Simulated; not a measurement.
{"formula": "C9H10CuN6O", "space_group": "P-1", "property": "band gap", "method": {"name": "HSE06, without phonons or spin–orbit coupling", "program": "dft", "known_error": "In our tests on nine magnetic oxides of copper, HSE06's gap was always wider than the measured one, by 1.4 eV on average."}, "notes": ["The least direct gap is taken within one spin.", "HSE06's band edges were sought on its k-mesh, at points where the ground state's bands lie at or near their edges, and where its own levels pointed to a narrower gap. So a place that symmetry doesn't fix is usually taken from those bands, and is only rough.", "Excitations within a partly filled d shell can absorb light far below this gap.", "Coordinates of k are in the reciprocal axes of the conventional cell.", "The remaining notes are on the crystal's structure and ground state.", "r²SCAN makes azides too stable beside N₂. So an azide can seem stable though the real one would release energy by giving off N₂.", "r²SCAN binds monovalent Cu in oxides too weakly against divalent Cu and the metal, by about 0.1 eV for each Cu atom in our test against measurement. So it makes Cu₂O unstable against CuO and Cu, though the real one is stable.", "r²SCAN+rVV10 can choose the wrong magnetic order, or give one to a crystal that really has none."], "caution": "The crystal's structure or ground state is in some doubt; see the notes after the results.", "structure": {"cell": {"a": 7.058, "b": 8.732, "c": 9.684, "alpha": 65.44, "beta": 70.66, "gamma": 80.3}, "sites": [["Cu", "2i", 0.1687, 0.0652, 0.0315], ["C", "2i", 0.0193, 0.5941, 0.7515], ["C", "2i", 0.0797, 0.3084, 0.1473], ["C", "2i", 0.306, 0.9662, 0.4182], ["C", "2i", 0.3383, 0.8318, 0.3709], ["C", "2i", 0.4239, 0.8957, 0.8099], ["C", "2i", 0.4219, 0.5466, 0.2566], ["C", "2i", 0.427, 0.1043, 0.3266], ["C", "2i", 0.4612, 0.2983, 0.8228], ["C", "2i", 0.4911, 0.8387, 0.2341], ["O", "2i", 0.014, 0.1629, 0.1876], ["N", "2i", 0.0485, 0.8457, 0.1323], ["N", "2i", 0.0456, 0.2093, 0.7296], ["N", "2i", 0.1373, 0.27, 0.5982], ["N", "2i", 0.2352, 0.378, 0.0217], ["N", "2i", 0.3073, 0.2698, 0.9478], ["N", "2i", 0.3927, 0.0248, 0.855], ["H", "2i", 0.0291, 0.352, 0.3562], ["H", "2i", 0.0215, 0.5372, 0.1851], ["H", "2i", 0.1816, 0.6033, 0.7172], ["H", "2i", 0.1897, 0.9623, 0.5261], ["H", "2i", 0.2471, 0.7221, 0.4388], ["H", "2i", 0.2619, 0.5746, 0.2979], ["H", "2i", 0.3259, 0.7905, 0.8858], ["H", "2i", 0.4059, 0.2102, 0.3611], ["H", "2i", 0.4663, 0.4594, 0.3618], ["H", "2i", 0.4473, 0.4846, 0.1746]], "relaxed_in": "r²SCAN+rVV10", "starting_structure": "a measured one from the Crystallography Open Database"}, "values": {"band_gap_eV": 2.83, "gap_type": "between opposite spins", "valence_top_at": "zone-boundary point k = (0.5, 0, 0.5)", "conduction_bottom_at": "zone-boundary point k = (0.5, 0.5, 0.5)", "least_direct_gap_eV": 2.98, "least_direct_gap_at": "near k = (0.33, 0.67, 0.5)", "sizes_of_the_largest_moments_within_atomic_spheres_μB": {"Cu": 0.69}}, "ground_state": {"method": "r²SCAN+rVV10", "program": "dft", "energy_above_hull_meV_per_atom": 276, "band_gap_eV": 1.53, "magnetic_order": "ferromagnetic", "kind_of_order_is_decided_in_this_method": false}, "notes_on_the_results": {"notes": ["The valence top is in the minority spin, and the conduction bottom in the other.", "The remaining notes are on the crystal's structure and ground state.", "Its volume ends 10% smaller and its cell's a ends 7% shorter than in the measured structure from which it began. The calculation leaves out thermal and zero-point expansion.", "The magnetic order is undecided, since the lowest states are too close to rank with confidence."]}, "run_times": {"this_property": ["HSE06 single point with band energies (54 atoms, 18 k-points, bands at 8 k-points, spin-polarised): 86 s on 32 vCPUs (Intel Xeon)."]}}